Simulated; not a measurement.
{"formula": "Sr3S2Cl2", "space_group": "C2/m", "property": "refractive index and optical absorption", "method": {"name": "r²SCAN+rVV10 by independent particles, moved to HSE06's gap, without excitons, local fields, phonons or spin–orbit coupling", "program": "dft", "known_error": "In our tests on 54 crystals with direct gaps over 1.2 eV, it missed the refractive index measured below the gap by 3% on average, while Abbe numbers were about a quarter too high, and absorption near the edge was often only half the measured."}, "notes": ["Coordinates of k are in the reciprocal axes of the conventional cell.", "The remaining notes are on the crystal's structure and ground state.", "The gap in r²SCAN+rVV10 is typically 20 to 30% too narrow, by our tests."], "structure": {"cell": {"a": 14.204, "b": 4.227, "c": 7.575, "beta": 104.52}, "sites": [["Sr", "2a", 0, 0, 0], ["Sr", "4i", 0.226, 0, 0.7555], ["S", "4i", 0.3768, 0, 0.1038], ["Cl", "4i", 0.1507, 0, 0.3544]], "relaxed_in": "r²SCAN+rVV10", "starting_structure": "a calculated one from the Alexandria database"}, "values": {"refractive_index_at_long_wavelengths": 1.82, "electronic_permittivity": 3.31, "refractive_index_at_589_nm": 1.86, "refractive_index_at_589_nm_by_polarisation": {"at 45° from c": 1.83, "at 31° from a": 1.88, "along b": 1.89}, "birefringence_at_long_wavelengths": 0.051, "birefringence_at_589_nm": 0.06, "abbe_number": 25, "onset_of_direct_absorption_at_1_per_μm_eV": 4.53, "onset_above_band_gap_eV": 0.26, "onset_of_direct_absorption_at_10_per_μm_eV": 4.99, "direct_absorption_at_589_nm_per_μm": 0, "efficiency_of_an_ideal_solar_cell_0.5_μm_thick_by_direct_absorption_percent": 0.0}, "ground_state": {"method": "r²SCAN+rVV10", "program": "dft", "energy_above_hull_meV_per_atom": 94, "magnetic_order": "none"}, "notes_on_the_results": {"notes": ["Every transition is moved up by 0.67 eV, which makes the least direct gap 4.53 eV, as in HSE06. The band gap in HSE06 is 4.27 eV, and without phonons nothing is absorbed between the two.", "The transition across r²SCAN+rVV10's least direct gap, at the zone-boundary point k = (1, 0, 0), is allowed: its Kane energy 2|p|²/m is 1.67 eV, as a mean over polarisations.", "Some polarisation reaches 1 per μm at 4.53 eV, and at 4.91 eV all of them do, a spread of 0.38 eV. The first polarisation lies along b and the last at 33° from c, 90° apart.", "Up to 12 eV, the mean ε₂, smoothed by 0.1 eV, has peaks of 3.2 at 6.5 eV and 4.4 at 8.9 eV.", "The onsets share the error of HSE06's gap. In our tests on crystals other than halides to which it gave 4 to 6 eV, HSE06 missed 14 measured band gaps by 0.4 eV on average, nearly always too narrow, and 28 edges of absorption by as much, either way."]}, "run_times": {"this_property": ["HSE06 single point with band energies (7 atoms, 30 k-points, bands at 4 k-points): 16 s on 16 vCPUs (Intel Xeon).", "r²SCAN+rVV10 single point with independent-particle optics (7 atoms, 80 k-points, 82 bands, k·p interpolation between the k-points): 32 s on 4 vCPUs (Intel Xeon).", "r²SCAN+rVV10 single point with independent-particle optics (7 atoms, 80 k-points, 1 k-point for the optics, 34 empty bands): 17 s on 4 vCPUs (Intel Xeon).", "Together these used 7.5 vCPU-minutes."]}}